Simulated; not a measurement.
{"formula": "YFeF6", "space_group": "C2/m", "property": "relaxed structure and formation energy", "method": {"name": "r²SCAN+U+rVV10 (U = 2.5 eV on Fe)", "program": "dft", "known_error": "On oxides and halides with a U in our tests, it missed measured formation enthalpies by 0.03 eV per atom and volumes by 2% on average; but in 131 F-rich crystals, r²SCAN+rVV10, mostly without a U, made every volume smaller than the measured one, by 6% on average. Its competing phases and elements may have used any of our builds. Put on one zero, their energies agreed within 0.13 meV per atom in nine of ten, but about one magnetic run in fifty ended in another state."}, "notes": ["A learned potential took the relaxation's first steps, and DFT finished it. No distortion of lower symmetry was looked for, except any that an order of spins or orbitals brings, so the crystal may be unstable against one.", "The hull is built from a list of measured and predicted phases of these elements, in the same method. Most of those were relaxed by a learned potential and then loosely by DFT, which in a few left the potential's cell as it was.", "The energies of the metals with a U, and of O₂, F₂ and Cl₂, each have a shift that is fitted to measured formation enthalpies.", "In our tests on fluorides of Cr and Co, the method favoured the metal's higher valence by about 0.2 eV per metal atom, which bears on the energy above the hull.", "A label such as F1 counts that element's sites, in the structure's order.", "Its gap is called direct or indirect in the zone of the magnetic cell, which is twice as large as the crystal's primitive cell and folds its bands.", "In our tests on five chlorides and bromides, the gap in r²SCAN with a U was up to 1.5 eV too narrow. We have tested no fluoride, whose gap may be several eV too narrow.", "r²SCAN+U+rVV10 can choose the wrong magnetic order, or give one to a crystal that really has none."], "values": {"formation_energy_eV_per_atom": -3.445, "energy_above_hull_meV_per_atom": 133, "band_gap_eV": 3.92, "gap_is_direct": false, "least_direct_gap_eV": 3.97, "density_g_per_cm3": 4.12, "volume_Å3_per_atom": 13.03, "magnetic_order": "antiferromagnetic", "kind_of_order_is_decided_in_this_method": true, "net_moment_μB_per_formula_unit": 0.0, "dimensions_of_bonding": 2, "is_polar": false, "nearest_neighbours_Å": {"Fe–F": 1.91, "Y–F": 2.15}, "neighbours": {"Y": "6 F (2 at 2.15 and 4 at 2.23 Å) [YF₆ octahedron, angles 69 to 111°]", "Fe": "6 F (2 at 1.91 and 4 at 1.96 Å) [FeF₆ octahedron, angles 80 to 100°]", "F1": "1 Fe at 1.91 Å and 1 Y at 2.15 Å", "F2": "1 Fe at 1.96 Å and 1 Y at 2.23 Å"}, "shortest_distances_of_other_pairs_Å": {"Y–Fe": 3.3}, "lowest_mixture_of_other_formulas": [{"formula": "FeF3", "space_group": "R-3c", "share_of_atoms": 0.5, "formation_energy_eV_per_atom": -2.635, "structure_is_from": "the Materials Project"}, {"formula": "YF3", "space_group": "Pnma", "share_of_atoms": 0.5, "formation_energy_eV_per_atom": -4.521, "structure_is_from": "the Materials Project"}], "energy_above_that_mixture_meV_per_atom": 133}, "structure": {"cell": {"a": 5.307, "b": 7.851, "c": 5.104, "beta": 101.34}, "sites": [["Y", "2a", 0, 0, 0], ["Fe", "2d", 0, 0.5, 0.5], ["F", "4i", 0.2269, 0, 0.6941], ["F", "8j", 0.195, 0.3395, 0.7552]], "relaxed_in": "r²SCAN+U+rVV10 (U = 2.5 eV on Fe)", "before_relaxation": {"source": "a calculated one from the Alexandria database", "space_group": "C2/m", "cell": {"a": 5.361, "b": 8.557, "c": 5.236, "beta": 102.15}, "sites": [["Y", "2a", 0, 0, 0], ["Fe", "2d", 0, 0.5, 0.5], ["F", "4i", 0.2466, 0, 0.7175], ["F", "8j", 0.2108, 0.3503, 0.7409]]}}, "notes_on_the_results": {"notes": ["Through its 6 F, Y shares edges with 2 Fe, and corners with 2 Fe. Through its 6 F, Fe shares edges with 2 Y, and corners with 2 Y.", "The strongest bonds, judged by their lengths, form layers, and the shortest contact between those is F–F at 2.69 Å. The longer bonds between the layers, of which the shortest is Y–F at 3.20 Å, would make it count as three-dimensional if all were about 0.1 Å shorter, so calling it layered says little about how firmly the layers hold.", "The formation energy is relative to hcp Y (ferromagnetic in r²SCAN+rVV10, unlike the real metal; the moments lower that metal by about 40 meV per Y atom), Fe's fitted energy and F₂'s fitted energy.", "Another structure of this formula, one from Alexandria in space group Fm-3m, lies 39 meV per atom below the crystal. That structure has a formation energy of −3.484 eV per atom and 17.2 Å³ per atom, and is listed with 8 atoms in its primitive cell. On its own mesh of k-points, that structure's gap is 4.0 eV in r²SCAN+U+rVV10 (a full calculation may find another magnetic order, and a gap that differs by about 1 eV).", "Occupations of the d shells' natural orbitals, out of 1 for each spin, with U = 2.5 eV on Fe: Fe, majority 1.00, 0.99 × 4 and minority 0.20 × 2, 0.08 × 2, 0.07."]}, "run_times": {"relaxation_and_ground_state": ["The learned potential PET-OMat, first guess at the structure, which DFT may not use (8 atoms): 12 s on 4 vCPUs (Intel Xeon).", "r²SCAN+U+rVV10 single point, 13 runs: from 6 s (8 atoms, 60 k-points, light settings) to 21 s (8 atoms, 192 k-points, spin-polarised, light settings) on 4 vCPUs (Intel Xeon), summing to 2.9 min.", "r²SCAN+U+rVV10 single point, 6 runs (spin-polarised, light settings): from 6 s (16 atoms, 96 k-points) to 29 s (32 atoms, 24 k-points) on 16 vCPUs, summing to 75 s.", "r²SCAN+U+rVV10 relaxation, 4 runs (spin-polarised): from 6 s (8 atoms, 100 k-points, 2 steps) to 33 s (16 atoms, 196 k-points, 2 steps) on 16 vCPUs (Intel Xeon), summing to 66 s.", "r²SCAN+U+rVV10 single point with band energies, 2 runs (16 atoms, 196 k-points, spin-polarised): 37 s (bands at 79 k-points) and 45 s (bands at 40 k-points) on 16 vCPUs (Intel Xeon).", "Together these used 72 vCPU-minutes."]}}